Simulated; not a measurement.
{"formula": "C8H11BO4", "space_group": "P-1", "property": "Bader charges", "method": {"name": "r²SCAN+rVV10, with Bader's analysis of the density", "program": "our DFT code", "known_error": "In our tests on over 100 crystals, our DFT code's and VASP's mean charges of an element differed by 0.01 e in the median, and by about 0.3 e at most, in perchlorates, where our DFT code's match a calculation with all the electrons."}, "notes": ["Sites are numbered by element in the order of the structure's list, and are given only where an element's atoms differ by 0.05 e or more.", "A Bader charge is not an oxidation state: in a salt it's usually smaller, and in an alloy it also counts how the atoms share the space.", "Our own script averages the atoms' charges, and gives any maximum of the density on a bond between two like atoms of a non-metal or metalloid to those atoms.", "The remaining notes are on the crystal's structure and ground state.", "In a crystal of molecules, the gap in r²SCAN+rVV10 was typically 35 to 45% narrower than by G₀W₀ in our tests."], "structure": {"cell": {"a": 6.865, "b": 7.718, "c": 7.879, "alpha": 95.98, "beta": 93.64, "gamma": 95.6}, "sites": [["C", "2i", 0.0113, 0.3324, 0.3313], ["C", "2i", 0.0618, 0.6266, 0.8271], ["C", "2i", 0.1181, 0.772, 0.5796], ["C", "2i", 0.1767, 0.9071, 0.3255], ["C", "2i", 0.2504, 0.6825, 0.8988], ["C", "2i", 0.3076, 0.8309, 0.6469], ["C", "2i", 0.3599, 0.2055, 0.9845], ["C", "2i", 0.3736, 0.7856, 0.8064], ["H", "2i", 0.0368, 0.4538, 0.1042], ["H", "2i", 0.0933, 0.9222, 0.207], ["H", "2i", 0.2261, 0.0361, 0.3928], ["H", "2i", 0.2097, 0.2967, 0.6089], ["H", "2i", 0.2091, 0.1446, 0.967], ["H", "2i", 0.3015, 0.8345, 0.2974], ["H", "2i", 0.2985, 0.6463, 0.0226], ["H", "2i", 0.3616, 0.3478, 0.9963], ["H", "2i", 0.4091, 0.9082, 0.5784], ["H", "2i", 0.4403, 0.16, 0.8761], ["H", "2i", 0.4657, 0.5492, 0.3539], ["B", "2i", 0.2255, 0.4032, 0.3975], ["O", "2i", 0.0464, 0.8102, 0.4238], ["O", "2i", 0.3089, 0.3605, 0.5502], ["O", "2i", 0.3335, 0.5075, 0.302], ["O", "2i", 0.4398, 0.1503, 0.1391]], "relaxed_in": "r²SCAN+rVV10", "starting_structure": "a measured one from the Crystallography Open Database"}, "values": {"mean_charges_e": {"C": 0.15, "H": 0.16, "B": 2.3, "O": -1.31}, "charges_of_unlike_sites_e": {"C1": -0.64, "C2": -0.05, "C3": 0.48, "C4": 0.46, "C5": -0.04, "C6": 0.0, "C7": 0.46, "C8": 0.53, "H1": 0.05, "H2": 0.05, "H3": 0.05, "H4": 0.63, "H5": 0.04, "H6": 0.05, "H7": 0.07, "H8": 0.06, "H9": 0.06, "H10": 0.04, "H11": 0.64, "O1": -1.17, "O2": -1.43, "O3": -1.46, "O4": -1.16}, "mean_basin_volumes_Å3": {"C": 10.1, "H": 5.5, "B": 1.9, "O": 15.2}}, "ground_state": {"method": "r²SCAN+rVV10", "program": "our DFT code", "energy_above_hull_meV_per_atom": 208, "magnetic_order": "none"}, "notes_on_the_results": {"notes": ["The remaining notes are on the crystal's structure and ground state.", "Its volume ends 6% smaller than in the measured structure from which it began. The calculation leaves out thermal and zero-point expansion."]}, "run_times": {"this_property": ["Our DFT code, r²SCAN+rVV10 single point with Bader charges (48 atoms, 112 k-points): 43 s on 16 vCPUs (Intel Xeon)."]}}